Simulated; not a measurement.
{"series": "Core levels after a step on bare W(110): WF₆ loses one F after another, the first as it arrives from the gas", "what_changes": "the number of ligands already lost", "about": "These values are gathered from the members' own records, and the series may have further members that aren't given here. A pair of members is compared in the methods that have both. The methods disagree on it if two put it in opposite orders, each by more than any stated margin, and it's otherwise too close to tell if one is within that margin. Signs are counted likewise. A percentage is null where the mean size is within the margin. Agreement between methods doesn't show that they're right.", "quantities": [{"quantity": "W 4f7/2 binding energy from the Fermi level, in eV", "methods_and_checks": ["Plane-wave PAW DFT in VASP 6.6.1, as the difference of total energies with and without a core hole, corrected on a surface for the hole's periodic images. Each functional takes the same structure, which r²SCAN+rVV10 in our DFT code relaxed, mostly from a learned potential's proposal. Each element's binding energies are tied to one measured line, so the functionals' agreement on their size shows little, and it's their changes between members that test them. The runs have a frozen core, and on our test molecules r²SCAN's 2p shifts of Al, Si, P and S were on average 6 to 7% larger than all-electron PySCF's, by up to 0.6 eV, and some metals' were off by as large a share or more. A small shift whose initial- and final-state parts nearly cancel can be off by a larger one. A member with unlike atoms of an element gives the sort that its note names. Unless the quantity names an element, that atom can be of another element from one member to the next, as the one that binds comes first. Outside metals each face has its own zero, its vacuum level, so a change of binding energy between faces includes that of their potentials, and spectra wouldn't show it as it stands. Members can differ in their site and coverage, and their own records have the known errors."], "members": [{"member": "0", "note": "4f7/2 of W in F5W, bonded to 5 F, and to 2 W of the surface; its sort is unchecked against measurements", "r²SCAN": 32.8, "RPBE": 32.73, "PBEsol": 32.7}, {"member": "1", "note": "4f7/2 of W in F4W, bonded to 4 F, and to W of the surface; its sort is unchecked against measurements", "r²SCAN": 32.91, "RPBE": 32.82, "PBEsol": 32.8}, {"member": "2", "note": "4f7/2 of W in F3W, bonded to 3 F, and to 2 W of the surface; its sort is unchecked against measurements", "r²SCAN": 31.97, "RPBE": 31.92, "PBEsol": 31.92}], "agreement": {"margin": 0.1, "all methods": {"on_each_member's_sign": {"agree": 3, "disagree": 0}, "on_each_pair's_order": {"agree": 2, "disagree": 0, "too_close_to_tell": 1}}, "RPBE against r²SCAN": {"on_each_member's_sign": {"agree": 3, "disagree": 0}, "on_each_pair's_order": {"agree": 2, "disagree": 0, "too_close_to_tell": 1}, "mean_difference": -0.07, "mean_absolute_difference_as_percent_of_the_mean_size": 0.2, "mean_absolute_difference_in_changes_between_members_as_percent_of_their_mean_size": 4.3}, "PBEsol against r²SCAN": {"on_each_member's_sign": {"agree": 3, "disagree": 0}, "on_each_pair's_order": {"agree": 2, "disagree": 0, "too_close_to_tell": 1}, "mean_difference": -0.0867, "mean_absolute_difference_as_percent_of_the_mean_size": 0.3, "mean_absolute_difference_in_changes_between_members_as_percent_of_their_mean_size": 6.4}}}, {"quantity": "F 1s binding energy from the Fermi level, in eV", "methods_and_checks": ["Plane-wave PAW DFT in VASP 6.6.1, as the difference of total energies with and without a core hole, corrected on a surface for the hole's periodic images. Each functional takes the same structure, which r²SCAN+rVV10 in our DFT code relaxed, mostly from a learned potential's proposal. Each element's binding energies are tied to one measured line, so the functionals' agreement on their size shows little, and it's their changes between members that test them. The runs have a frozen core, and on our test molecules r²SCAN's 2p shifts of Al, Si, P and S were on average 6 to 7% larger than all-electron PySCF's, by up to 0.6 eV, and some metals' were off by as large a share or more. A small shift whose initial- and final-state parts nearly cancel can be off by a larger one. A member with unlike atoms of an element gives the sort that its note names. Unless the quantity names an element, that atom can be of another element from one member to the next, as the one that binds comes first. Outside metals each face has its own zero, its vacuum level, so a change of binding energy between faces includes that of their potentials, and spectra wouldn't show it as it stands. Members can differ in their site and coverage, and their own records have the known errors."], "members": [{"member": "0", "note": "1s of F, bonded to 2 W of the surface; its sort is unchecked against measurements", "r²SCAN": 684.33, "RPBE": 684.34, "PBEsol": 684.45}, {"member": "1", "note": "1s of F, bonded to 2 W of the surface; its sort is unchecked against measurements", "r²SCAN": 684.48, "RPBE": 684.47, "PBEsol": 684.58}, {"member": "2", "note": "1s of F, bonded to 2 W of the surface; its sort is unchecked against measurements", "r²SCAN": 684.42, "RPBE": 684.42, "PBEsol": 684.53}], "agreement": {"margin": 0.1, "all methods": {"on_each_member's_sign": {"agree": 3, "disagree": 0}, "on_each_pair's_order": {"agree": 1, "disagree": 0, "too_close_to_tell": 2}}, "RPBE against r²SCAN": {"on_each_member's_sign": {"agree": 3, "disagree": 0}, "on_each_pair's_order": {"agree": 1, "disagree": 0, "too_close_to_tell": 2}, "mean_difference": 0.0, "mean_absolute_difference_as_percent_of_the_mean_size": 0.0, "mean_absolute_difference_in_changes_between_members_as_percent_of_their_mean_size": null}, "PBEsol against r²SCAN": {"on_each_member's_sign": {"agree": 3, "disagree": 0}, "on_each_pair's_order": {"agree": 1, "disagree": 0, "too_close_to_tell": 2}, "mean_difference": 0.11, "mean_absolute_difference_as_percent_of_the_mean_size": 0.0, "mean_absolute_difference_in_changes_between_members_as_percent_of_their_mean_size": null}}}, {"quantity": "shift from the substrate's own line, of a surface atom that the species has changed, in eV", "methods_and_checks": ["Plane-wave PAW DFT in VASP 6.6.1, as the difference of total energies with and without a core hole, corrected on a surface for the hole's periodic images. Each functional takes the same structure, which r²SCAN+rVV10 in our DFT code relaxed, mostly from a learned potential's proposal. Each element's binding energies are tied to one measured line, so the functionals' agreement on their size shows little, and it's their changes between members that test them. The runs have a frozen core, and on our test molecules r²SCAN's 2p shifts of Al, Si, P and S were on average 6 to 7% larger than all-electron PySCF's, by up to 0.6 eV, and some metals' were off by as large a share or more. A small shift whose initial- and final-state parts nearly cancel can be off by a larger one. A member with unlike atoms of an element gives the sort that its note names. Unless the quantity names an element, that atom can be of another element from one member to the next, as the one that binds comes first. Outside metals each face has its own zero, its vacuum level, so a change of binding energy between faces includes that of their potentials, and spectra wouldn't show it as it stands. Members can differ in their site and coverage, and their own records have the known errors."], "members": [{"member": "0", "note": "4f7/2 of surface W bonded to 10 W, and to F of the species; its sort is unchecked against measurements", "r²SCAN": 0.03, "RPBE": 0.03, "PBEsol": 0.04}, {"member": "1", "note": "4f7/2 of surface W bonded to 10 W, and to F of the species; its sort is unchecked against measurements", "r²SCAN": 0.06, "RPBE": 0.05, "PBEsol": 0.06}, {"member": "2", "note": "4f7/2 of surface W bonded to 10 W, and to F of the species; its sort is unchecked against measurements", "r²SCAN": 0.02, "RPBE": 0.02, "PBEsol": 0.04}], "agreement": {"margin": 0.1, "all methods": {"on_each_member's_sign": {"agree": 0, "disagree": 0, "too_close_to_tell": 3}, "on_each_pair's_order": {"agree": 0, "disagree": 0, "too_close_to_tell": 3}}, "RPBE against r²SCAN": {"on_each_member's_sign": {"agree": 0, "disagree": 0, "too_close_to_tell": 3}, "on_each_pair's_order": {"agree": 0, "disagree": 0, "too_close_to_tell": 3}, "mean_difference": -0.00333, "mean_absolute_difference_as_percent_of_the_mean_size": null, "mean_absolute_difference_in_changes_between_members_as_percent_of_their_mean_size": null}, "PBEsol against r²SCAN": {"on_each_member's_sign": {"agree": 0, "disagree": 0, "too_close_to_tell": 3}, "on_each_pair's_order": {"agree": 0, "disagree": 0, "too_close_to_tell": 3}, "mean_difference": 0.01, "mean_absolute_difference_as_percent_of_the_mean_size": null, "mean_absolute_difference_in_changes_between_members_as_percent_of_their_mean_size": null}}}]}